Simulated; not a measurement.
{"formula": "C2H4AgN5O5", "space_group": "Cc", "property": "second-order optical susceptibility", "method": {"name": "r²SCAN perturbation theory to third order, for the electrons at low frequency with the ions held, on the structure from r²SCAN+rVV10", "program": "The DFT code, with our own scripts for the figures over directions", "known_error": "In our tests on 17 crystals with gaps over 1.5 eV in r²SCAN, a main entry was typically 15% from the one measured with infrared light and at worst 3 times it, in NaNO₂, and small entries were far rougher."}, "notes": ["The response has local fields but no excitons, and keeps r²SCAN's own gap, which is about 3.2 eV on its k-mesh, though a mesh can miss the band edges.", "d is half of χ⁽²⁾, in Voigt's notation with x along a, y along b and z normal to both. Symmetry, and Kleinman's at low frequency, gives the entries that aren't listed, and all change sign in the inverted crystal.", "A powder's d is Kurtz and Perry's root mean square over orientations, which ignores phase matching. The largest d is a size, without its sign.", "The groups that contain hydrogen are held in one orientation here. In a real crystal such groups often turn or are disordered, which can average their share of the effect away.", "The remaining notes are on the crystal's structure and ground state.", "r²SCAN+rVV10 puts Cu's and Ag's filled d levels too high, so such a compound's gap is typically 0.6 to 1.1 eV too narrow, and can close."], "structure": {"cell": {"a": 9.92, "b": 12.401, "c": 5.358, "beta": 91.79}, "sites": [["Ag", "4a", -0.0053, 0.0867, -0.0057], ["C", "4a", 0.0799, 0.3245, 0.7015], ["C", "4a", 0.187, 0.3999, 0.3729], ["O", "4a", 0.0647, 0.2827, 0.9048], ["O", "4a", 0.101, 0.106, 0.506], ["O", "4a", 0.2229, 0.0389, 0.0064], ["O", "4a", 0.2763, 0.425, 0.2306], ["O", "4a", 0.3197, 0.1181, 0.5049], ["N", "4a", 0.051, 0.4166, 0.3408], ["N", "4a", 0.203, 0.3495, 0.6004], ["N", "4a", 0.215, 0.0631, 0.5066], ["N", "4a", 0.3277, 0.3315, 0.7167], ["N", "4a", 0.4849, 0.1423, 0.0272], ["H", "4a", 0.0094, 0.4049, 0.1661], ["H", "4a", 0.3234, 0.3582, 0.8969], ["H", "4a", 0.3456, 0.2505, 0.7129], ["H", "4a", 0.3961, 0.1085, 0.0815]], "relaxed_in": "r²SCAN+rVV10", "starting_structure": "a measured one from the Crystallography Open Database"}, "values": {"powder_d_pm_per_V": 2.41, "largest_d_with_pump_and_harmonic_polarised_alike_pm_per_V": 4.64, "light_polarised_for_that_d": "at θ = 67° from z and φ = 0° from x", "d_pm_per_V": {"d11": -3.75, "d13": -1.3, "d31": -1.24, "d33": 1.07, "d12": -0.94, "d32": 0.89}, "refractive_indices_for_light_polarised": {"along b": 1.628, "at θ = 9° from z and φ = 0° from x": 1.665, "at θ = 81° from z and φ = 180° from x": 1.791}, "miller_ratio_pm_per_V": 0.365}, "ground_state": {"method": "r²SCAN+rVV10", "program": "dft", "energy_above_hull_meV_per_atom": 408, "magnetic_order": "none"}, "notes_on_the_results": {"notes": ["Miller's ratio is the powder's d over the cube of the mean linear susceptibility. The run bounds its own numerical error at 0.01 pm/V in an entry of d.", "The remaining notes are on the crystal's structure and ground state.", "Its volume ends 6% smaller than in the measured structure from which it began. The calculation leaves out thermal and zero-point expansion."]}, "run_times": {"this_property": ["r²SCAN DFPT Raman tensors and χ⁽²⁾ with their ground state (34 atoms, 12 k-points, 36-point k-mesh for the density and further k-points of its own for the field's response): 68 s on 16 vCPUs (AMD EPYC)."]}}